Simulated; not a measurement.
{"what": "The passage of one Ni atom through monolayer 1H-WSe₂ with a vacancy of one W and three of its Se neighbours (cut from the upper face).", "series": ["Metals through monolayer 1H-WSe₂ with a vacancy of one W and three of its Se neighbours (cut from the upper face) (the metal changes)", "Ni through openings in monolayer 1H-WSe₂ (the opening changes)"], "method": "Plane-wave PAW DFT in our DFT code, with a smooth cutoff about 480 eV, Gaussian smearing of 0.01 eV, a dipole correction and a search for lower electronic states at each minimum and top. Structures, and every value that names no other method, are from r²SCAN+rVV10 on Γ alone, at its own lattice constant. The values of HSE06+rVV10, rev-vdW-DF2, RPBE are single points at those structures, and not their own minima or saddles. HSE06's rVV10 has our DFT code's own fitted damping. RPBE has no dispersion. Each value under energies includes the change that r²SCAN+rVV10 gave on a Γ-centred 3×3 k-mesh. The periodic cell is neutral, with one guest, and the sheet free-standing, with no substrate, metal film or field. Energies are static, with no zero-point or thermal terms, and with collinear spin and no spin–orbit coupling.", "search": "The learned potential PET-MAD-S 1.6 proposed the structures: it dropped the atom on up to ten spots of each face (or of one, where they're alike) and put it at 16 random places in the sheet, all within 2.5 Å of the defect's middle. The minima and tops given here were then relaxed in r²SCAN+rVV10, with every atom free and the cell fixed, the tops by a climbing elastic band. The atom was also dropped into the widest channel, and straight over the potential's best landing, in r²SCAN+rVV10 itself. The path is the lowest over all those hops, which may be joined through copies by symmetry. Hops that looked far lower than the highest weren't climbed. No path was tried on which the atom stays behind in place of one of the sheet's, so a lower route may exist. The landings and the path were chosen on the coarser k-mesh. In choosing the deepest minimum, one more within 0.15 eV of the lowest was also compared on the finer one.", "lab_check": "The barriers are unchecked, as we found no measured one for a metal's passage through a known opening. Against related measurements, mostly on supported sheets or bulk crystals, r²SCAN+rVV10 missed two of our marks. Taking a top under the free atom's energy plus 0.3 eV as passable, it gave 4 of 5 reported outcomes (3 of them inferred with DFT's help), but not the only one that was blocked, Au at bilayer silica. For K on graphene it gave a binding 46% (0.46 eV) stronger, and a height just over 7% lower, than those on graphite, against marks of 25% and 7%. It met our marks on 6 bond lengths in graphene's holes (1.2% off on average; 4 are EXAFS fits of N-doped carbon powders) and on adatoms' sites and magnetism (5 of 6 right, but not Co's site).", "known_errors": "The search can miss a lower path or minimum. A second one, with other random starts and twice the effort, moved 5 of 58 random cases' barriers by over 0.1 eV: one down by 0.4 eV (53%), and four up by 8 to 14%. Another learned potential led DFT to a barrier over 0.1 eV lower in 2 of 27 (by 4 to 5%), and to such a deeper minimum in 1 of 28 (by 7% of its binding). Cells about twice as large moved 10 barriers by 0.05 eV on average (1.5% of their mean, but 45% of the smallest), and their binding energies by up to 7%, though the cases that depend most on the k-mesh weren't among them. In 4 cases VASP, on the same structures, differed by up to 0.02 eV in the barrier (at most 8%) and up to 0.13 eV in the binding energy (29% of that one).", "definitions": "A minimum counts if the guest has pulled none of the sheet's atoms from its place and lies within 3.3 Å of the defect's axis, or else only where no other was found. A landing is the lowest such one that an atom dropped from that side relaxed into, which can lie within the sheet, or at which the proposed paths stopped at over 2.2 Å from the middle on that side, if the way from there has the same top. A barrier is the path's top over that landing, so it leaves out the energy to get away again afterwards. The binding energy is the free atom's and the empty sheet's, less that of the deepest minimum that counts, which needn't lie on the path. A height is over the sheet's middle plane, as that lies about the atom. The solid metal is fcc Ni.", "empty_sheet": {"cell": "W26Se51", "unstrained_lattice_constant_A": 3.299, "faces_are_alike": false, "widest_straight_channel_radius_to_the_nuclei_A": 1.76, "cell_moment_muB": {"r²SCAN+rVV10": 0.0, "HSE06+rVV10": 0.0, "rev-vdW-DF2": 0.0, "RPBE": 0.0}, "highest_filled_and_lowest_empty_level_from_the_upper_vacuum_eV": {"r²SCAN+rVV10": [-5.17, -4.31], "HSE06+rVV10": [-5.39, -4.2]}, "about": "This is the lowest form that was found from starts near the plain cut. One whose atoms have hopped to other sites could be lower.", "largest_move_as_the_opening_relaxed_A": 2.64, "rebuilt": "Its lowest form that was found, which is used here, has moved one Se from a height of -1.7 to 0.9 Å."}, "free_atom_moment_muB": {"r²SCAN+rVV10": 2.0, "HSE06+rVV10": 2.0, "rev-vdW-DF2": 2.0, "RPBE": 2.0}, "outcome": "From above the atom relaxes as far as it does from below, so no barrier was found on the way in. What holds it back is the depth of its minimum. In r²SCAN+rVV10 the opening holds the atom 2.4 eV more tightly than the perfect sheet does, so getting away costs more than passing.", "energies": {"barrier_from_above_eV": {"r²SCAN+rVV10": 0.0}, "barrier_from_below_eV": {"r²SCAN+rVV10": 0.0}, "binding_energy_eV": {"r²SCAN+rVV10": 5.02, "HSE06+rVV10": 4.02, "rev-vdW-DF2": 5.15, "RPBE": 4.42}, "deepest_minimum_over_the_solid_metal_eV": {"r²SCAN+rVV10": -0.17}, "deepest_minimum_over_an_adatom_on_the_perfect_sheet_eV": {"r²SCAN+rVV10": -2.42, "HSE06+rVV10": -2.24, "rev-vdW-DF2": -2.37, "RPBE": -2.41}}, "agreement": {"binding_energy": "The 4 functionals span 1.13 eV (23% of r²SCAN+rVV10's value), and agree on the sign."}, "landing_from_above": {"height_A": 0.19, "nearest_neighbours_A": {"Se": [2.34, 2.34, 2.52, 2.53], "W": [2.56, 2.56]}, "guest_hirshfeld_moment_muB": 0.0, "guest_bader_charge_e": 0.18, "largest_move_of_a_sheet_atom_A": 0.33, "cell_moment_muB": {"r²SCAN+rVV10": 0.0, "HSE06+rVV10": 0.0, "rev-vdW-DF2": 0.0, "RPBE": 0.0}, "highest_filled_and_lowest_empty_level_from_the_upper_vacuum_eV": {"r²SCAN+rVV10": [-5.01, -4.42], "HSE06+rVV10": [-5.28, -4.27]}}, "structures": {"about": "Cartesian positions in Å, from r²SCAN+rVV10, of the guest and of 24 of the sheet's atoms about its way.", "cell": [[14.846, 8.572, 0.0], [-14.846, 8.572, 0.0], [0.0, 0.0, 17.0]], "empty": ["W 3.30 0.01 -0.01", "W -4.88 2.82 -0.05", "Se -3.05 1.76 1.53", "Se -3.29 1.90 -1.81", "Se 1.18 -0.68 0.91", "W -1.62 2.91 -0.21", "Se 0.07 1.68 -1.38", "Se -1.61 4.69 1.58", "Se -1.66 4.81 -1.79", "W 1.68 2.93 -0.11", "Se 3.20 1.92 1.63", "Se 3.30 1.84 -1.72", "Se 1.62 4.75 1.62", "Se 1.69 4.78 -1.76", "W -1.69 -2.92 -0.11", "Se -0.06 -3.73 1.63", "Se 0.05 -3.77 -1.72", "W 1.64 -2.86 -0.01", "Se -3.30 -3.78 1.62", "Se -3.30 -3.86 -1.76", "Se -4.87 -0.95 1.58", "Se -5.00 -0.96 -1.79", "W -3.34 -0.05 -0.21", "Se -1.42 -0.90 -1.38"], "landing_from_above": ["Ni -0.93 0.54 0.13", "W 3.25 -0.04 0.03", "W -4.83 2.79 -0.05", "Se -2.76 1.59 1.51", "Se -3.27 1.89 -1.80", "Se 1.11 -0.64 1.04", "W -1.55 3.00 -0.24", "Se 0.05 1.76 -1.62", "Se -1.59 4.71 1.58", "Se -1.65 4.86 -1.86", "W 1.61 2.91 -0.12", "Se 3.15 1.93 1.62", "Se 3.27 1.81 -1.68", "Se 1.59 4.74 1.60", "Se 1.68 4.78 -1.77", "W -1.72 -2.85 -0.12", "Se -0.09 -3.70 1.62", "Se 0.07 -3.73 -1.68", "W 1.66 -2.80 0.03", "Se -3.31 -3.75 1.60", "Se -3.29 -3.84 -1.77", "Se -4.87 -0.98 1.58", "Se -5.04 -1.00 -1.86", "W -3.37 -0.16 -0.24", "Se -1.49 -0.92 -1.62"]}, "run_times": ["relaxation with r²SCAN+rVV10 in our DFT code (3 atoms): 8 s on 8 vCPUs (AMD EPYC).", "starting structures, relaxed by the learned potential PET-MAD-S 1.6 (77 atoms): 71 s on 4 vCPUs (AMD EPYC).", "r²SCAN+rVV10 relaxations in our DFT code, with searches for lower electronic states, 32 runs (77 to 78 atoms): 154 to 3,300 s each on 16 vCPUs (AMD EPYC, Intel Xeon).", "a search for resting places and paths, by the learned potential PET-MAD-S 1.6 (78 atoms): 282 s on 8 vCPUs (AMD EPYC).", "single points in our DFT code, with searches for lower electronic states, by r²SCAN+rVV10, rev-vdW-DF2, RPBE, 5 runs (1 to 78 atoms): 107 to 3,174 s each on 16 vCPUs (AMD EPYC, Intel Xeon 6975P-C).", "HSE06+rVV10 single point in our DFT code, started from r²SCAN+rVV10's, with searches for lower electronic states, 4 runs (1 to 78 atoms): 30 to 147 s each on one H200.", "r²SCAN+rVV10 relaxation of the solid metal in our DFT code (1 atoms): 8 s on 8 vCPUs (AMD EPYC)."]}